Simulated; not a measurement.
{"formula": "Bi2MgSe4", "space_group": "Fd-3m", "property": "relaxed structure and formation energy", "method": {"name": "r²SCAN+rVV10", "program": "dft"}, "notes": ["A learned potential took the relaxation's first steps, and DFT finished it. No distortion of lower symmetry was looked for, except any that an order of spins or orbitals brings, so the crystal may be unstable against one.", "The values with spin–orbit coupling rest on a further run, with no atom moved. All the others leave it out. In our tests on four compounds of Pb, formation energies lay 0.12 eV per atom below measured enthalpies on average without the coupling, and 0.03 below with it.", "The hull is built from a list of measured and predicted phases of these elements, in the same method. Most of those were relaxed by a learned potential and then loosely by DFT, which in a few left the potential's cell as it was.", "Without spin–orbit coupling, which lowers free atoms of Tl, Pb, Bi and Po, the cohesive energy is too high.", "Our list of phases has no other structure of this formula, so none was compared.", "Without spin–orbit coupling, the gap in r²SCAN+rVV10 of a compound of Pb, Bi or Po can be far wider than the real one, as it is in PbTe and Bi₂Te₃.", "With spin–orbit coupling a gap in r²SCAN+rVV10 is usually too narrow, so it needn't be nearer the real one than the gap without."], "values": {"formation_energy_eV_per_atom": -0.679, "energy_above_hull_meV_per_atom": 56, "cohesive_energy_eV_per_atom": 3.21, "band_gap_eV": 1.57, "gap_is_direct": false, "least_direct_gap_eV": 2.09, "density_g_per_cm3": 6.14, "volume_Å3_per_atom": 29.31, "magnetic_order": "none", "formation_energy_with_spin_orbit_eV_per_atom": -0.59, "band_gap_with_spin_orbit_eV": 1.12, "least_direct_gap_with_spin_orbit_eV": 1.59, "dimensions_of_bonding": 3, "is_polar": false, "nearest_neighbours_Å": {"Mg–Se": 2.59, "Bi–Se": 2.93}, "neighbours": {"Bi": "6 Se at 2.93 Å [BiSe₆ octahedron]", "Mg": "4 Se at 2.59 Å [MgSe₄ tetrahedron]", "Se": "1 Mg at 2.59 Å and 3 Bi at 2.93 Å"}, "lowest_mixture_of_other_formulas": [{"formula": "Bi2Se3", "space_group": "R-3m", "share_of_atoms": 0.714, "formation_energy_eV_per_atom": -0.439, "structure_is_from": "the Materials Project"}, {"formula": "MgSe", "space_group": "Fm-3m", "share_of_atoms": 0.286, "formation_energy_eV_per_atom": -1.473, "structure_is_from": "the Materials Project"}], "energy_above_that_mixture_meV_per_atom": 56}, "structure": {"origin_choice": 2, "cell": {"a": 11.796}, "sites": [["Bi", "16c", 0, 0, 0], ["Mg", "8b", 0.375, 0.375, 0.375], ["Se", "32e", 0.2481, 0.2481, 0.2481]], "relaxed_in": "r²SCAN+rVV10", "before_relaxation": {"source": "a calculated one from the Alexandria database", "space_group": "Fd-3m", "origin_choice": 2, "cell": {"a": 11.942}, "sites": [["Bi", "16c", 0, 0, 0], ["Mg", "8b", 0.375, 0.375, 0.375], ["Se", "32e", 0.2476, 0.2476, 0.2476]]}}, "notes_on_the_results": {"notes": ["Through its 6 Se, Bi shares edges with 6 Bi, and corners with 6 Mg. Through its 4 Se, Mg shares corners with 12 Bi.", "The formation energy is relative to rhombohedral Bi, hcp Mg and trigonal Se.", "No moments survive from a start with parallel spins.", "The band gap is indirect, from X to Γ. The least direct gap lies at a point near k = (0.43, 0.43, 0.43). Here k is in the reciprocal axes of the conventional cell."], "on_the_method": {"known_error": "On compounds with a large volume per atom in our tests, it missed measured formation enthalpies by 0.06 eV per atom and volumes by 1.7% on average. Its competing phases and elements may have used any of our builds. Put on one zero, their energies agreed within 0.13 meV per atom in nine of ten, but about one magnetic run in fifty ended in another state."}}, "run_times": {"relaxation_and_ground_state": ["The learned potential PET-MAD, first guess at the structure, which DFT may not use (14 atoms): 14 s on 4 vCPUs (Intel Xeon).", "r²SCAN+rVV10 single point, 3 runs (14 atoms): from 8 s (16 k-points) to 47 s (3×3×3 k-mesh, spin-polarised) on 4 vCPUs (Intel Xeon), summing to 68 s.", "r²SCAN+rVV10 relaxation (14 atoms, 3×3×3 k-mesh, 5 steps): 25 s on 4 vCPUs (Intel Xeon).", "r²SCAN+rVV10 single point with band energies, 3 runs (14 atoms, 3×3×3 k-mesh): from 12 s (bands at 7 k-points) to 18 s (bands at 23 k-points) on 4 vCPUs (Intel Xeon), summing to 46 s.", "r²SCAN+rVV10+SOC single point with band energies, 2 runs (14 atoms, 16 k-points): 10 s (bands at 9 k-points) and 10 s (with a search for the band edges over many further k-points) on 16 vCPUs (AMD EPYC).", "Together these used 16 vCPU-minutes."]}}